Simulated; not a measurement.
{"material": "amorphous SiO₂/largely crystalline HfO₂ with an oxide layer of 50% C and 50% Ta", "family": "dipole layers between amorphous silica and largely crystalline hafnia", "design": {"dopant": "Ta", "codopant": "C", "share": 50}, "added_cations_1e14_per_cm2": {"C": 3.63, "Ta": 3.63}, "method": "Learned potentials made this structure. NEP89 quenched the two films, and PET-MAD relaxed them, and then, with every mass set to 25 u, melted the middle of the stack at 5000 K, held it at 3200 K for 4.5 ps, cooled it to 1400 K in 9 ps and then to 100 K, and relaxed it. r²SCAN at 500 eV (PAW, Γ point, dipole correction) then relaxed it for up to 12 steps, towards 0.12 eV/Å. Atoms tagged 0 stayed where the potentials put them, and those tagged 2 moved as one body. The undoped stacks' and crystalline oxides' values were calculated beforehand in the DFT code, with the same PAW files. A threshold shift is the vacuum step of a blank, which is the same stack with a layer of HfO₂, less this stack's. In trials with C alone, no chain of bonds joined the silica to the hafnia in 12 of 16 cells. The shift of such a cell is that of two separate faces with the oxide between them, and not of a bonded gate stack. About half of the carbon was free CO₂.", "check_against_measurements": "This method missed its check: for six elements, differences between mean shifts were 0.32 V off, where 0.25 was allowed and predicting no change gives 0.44. That supports a large change's direction, and not its size. The other quantities are unchecked.", "limits": "There is no silicon channel, gate metal or fixed charge, and the layer was put at the interface by hand. The potentials have no explicit long-range electrostatics. PET-MAD's energies favour large dipoles more than r²SCAN's do, so it probably exaggerates differences between layers. The slab's free faces can set its gap. The melt's height is fixed by an assumed volume for each oxide, which the added thickness mostly repeats.", "note": "This is one small glass. Its step scatters from glass to glass by 0.6 to 1.2 V, depending on the layer, so only the mean of many is a prediction. A state's shares are as the DFT code divides it among the atoms, and another division would give other shares.", "zero_of_the_shifts": "The blank only adds HfO₂ to HfO₂, which should shift nothing, yet its vacuum step lies 0.26 ± 0.05 V from that of the stack with no layer, for an unknown cause. So the zero of these shifts is unsure by about that much, and those from the blank were mostly more negative than the measured ones.", "threshold_shift_of_all_cells_V": {"mean": -0.28, "standard_error": 0.088, "cells": 122, "mean_from_the_stack_with_no_layer": -0.017}, "r2SCAN": {"vacuum_step_hafnia_less_silica_eV": -0.396, "slab_gap_eV": 3.806, "highest_filled_state_shares": {"Si": 0.03, "O": 0.96, "Hf": 0.0, "C": 0.0, "Ta": 0.01}, "lowest_empty_state_shares": {"Si": 0.0, "O": 0.41, "Hf": 0.2, "C": 0.0, "Ta": 0.39}, "threshold_shift_V": 0.0, "largest_force_left_eV_per_angstrom": 0.109, "dopants": {"C": {"effective_coordination_number": 2.16, "oxygen_bond_angstrom": 1.186, "share_of_its_oxygens_on_Si": 0.22, "share_of_its_oxygens_on_Hf": 0.11}, "Ta": {"effective_coordination_number": 4.94, "oxygen_bond_angstrom": 1.936, "share_of_its_oxygens_on_Si": 0.16, "share_of_its_oxygens_on_Hf": 0.79}}, "Si_O_Si_bridges": 43, "oxygens_on_one_Si": 10, "O_O_bonds": 0}, "structure_from_the_learned_potentials": {"cell_angstrom": [10.5, 10.5, 31.0], "elements": "Si O O Si Si Si Si O O Si Si O Si O O O O O O Si O O Si O O O O Si O Si O Si O O O O O O Si O O O Si O Si O Si Si O Si O Si Si O O Si O O O O O O O Si O Si O O O O O O O O O O Hf O O O O O O Hf Hf O Hf Hf Hf Hf O Hf O O Hf Hf Hf O O O O O O Hf Hf O O O O O O O Hf O O Hf O O O O O Hf O Hf O O O O O O O Hf O Hf O Hf Hf O O O Hf O Hf Hf O O C Ta O O O O O C Ta O O O Ta C O O O O O O O O C Ta", "tags": "11100111110010101000110110011010100010101011100001110010100110110111010111121121121111111211121121112122112111212211122121112212122112112111221111111111111111111111111111", "positions_angstrom": [[9.678, 9.75, 11.035], [5.88, 2.778, 9.902], [3.321, 8.76, 11.923], [3.596, 3.694, 6.584], [5.059, 10.08, 8.404], [9.308, 2.906, 14.106], [0.045, 5.081, 15.38], [5.505, 1.231, 15.81], [0.278, 2.474, 13.605], [2.034, 9.706, 12.264], [6.963, 6.134, 8.171], [6.933, 4.547, 8.462], [8.539, 0.068, 13.609], [4.485, 0.013, 5.194], [8.538, 3.848, 13.041], [4.47, 0.942, 7.708], [4.238, 2.641, 17.901], [0.477, 1.61, 7.851], [4.698, 9.013, 7.256], [1.615, 8.083, 7.043], [10.108, 6.297, 14.403], [10.4, 5.934, 9.267], [4.222, 6.594, 6.537], [2.486, 3.353, 12.659], [8.326, 3.749, 10.494], [10.227, 4.294, 7.193], [6.672, 10.283, 8.57], [4.819, 9.122, 11.318], [9.443, 4.036, 18.935], [5.058, 1.201, 6.19], [10.473, 4.72, 11.461], [3.952, 9.093, 5.792], [9.89, 0.006, 9.637], [4.401, 7.62, 5.256], [2.312, 8.982, 5.834], [0.42, 6.954, 6.97], [4.344, 4.847, 10.463], [8.428, 6.353, 7.469], [4.418, 3.407, 9.653], [5.656, 6.439, 7.279], [8.984, 0.319, 12.062], [4.059, 3.789, 8.132], [3.34, 2.119, 12.028], [3.48, 2.369, 10.437], [7.31, 3.291, 9.365], [4.502, 2.638, 5.74], [7.608, 0.792, 7.672], [0.862, 3.185, 7.668], [8.03, 2.126, 8.543], [7.425, 7.432, 10.969], [0.687, 9.271, 11.461], [0.871, 4.956, 10.128], [9.959, 5.845, 7.709], [2.048, 3.235, 6.568], [8.652, 8.497, 10.944], [10.395, 0.1, 8.105], [6.993, 7.051, 9.468], [1.39, 3.783, 9.095], [3.802, 5.15, 5.936], [4.488, 9.586, 9.793], [4.674, 2.147, 12.981], [8.996, 0.065, 7.242], [1.481, 4.439, 14.88], [8.843, 4.682, 11.696], [0.916, 9.347, 7.844], [1.719, 3.059, 14.058], [7.02, 10.151, 13.953], [6.021, 8.019, 11.573], [6.688, 1.162, 6.355], [2.246, 5.655, 10.673], [2.917, 7.122, 7.452], [8.038, 6.098, 11.709], [3.673, 7.533, 22.237], [9.58, 2.29, 20.852], [6.635, 8.243, 21.848], [6.797, 0.239, 25.806], [7.326, 3.699, 19.635], [4.484, 0.329, 19.392], [8.727, 6.015, 24.166], [5.034, 4.734, 15.819], [1.261, 8.689, 21.194], [9.991, 3.975, 23.425], [10.005, 1.312, 18.575], [3.475, 3.43, 19.611], [0.244, 8.127, 14.791], [5.453, 4.381, 19.469], [8.315, 0.821, 19.868], [2.865, 8.32, 17.712], [0.228, 2.332, 22.546], [5.324, 5.815, 24.676], [9.168, 7.542, 21.961], [5.727, 2.152, 22.758], [1.965, 8.393, 15.999], [3.637, 9.407, 24.634], [5.185, 9.238, 20.719], [10.355, 5.952, 22.816], [7.663, 7.593, 23.46], [1.644, 4.134, 18.752], [6.926, 7.511, 15.736], [3.493, 8.524, 19.727], [6.709, 4.817, 25.65], [0.553, 0.41, 16.162], [0.429, 7.516, 23.93], [5.557, 9.858, 24.616], [5.666, 6.003, 20.947], [3.807, 10.321, 21.807], [7.471, 2.682, 23.717], [6.218, 6.005, 22.914], [9.065, 7.062, 19.034], [3.556, 5.232, 20.852], [2.049, 2.478, 23.551], [6.974, 2.297, 20.97], [2.801, 0.55, 23.379], [6.122, 7.886, 24.786], [7.506, 5.283, 20.742], [8.116, 8.296, 20.216], [9.158, 9.956, 21.09], [6.442, 0.271, 22.999], [4.683, 4.102, 23.653], [9.39, 9.308, 14.083], [3.57, 6.547, 25.178], [2.974, 4.029, 22.648], [5.958, 7.486, 19.671], [2.447, 0.054, 15.429], [8.605, 9.273, 24.077], [9.949, 0.807, 23.521], [1.372, 9.529, 18.547], [8.961, 2.402, 25.756], [6.917, 1.806, 18.396], [1.897, 5.641, 23.144], [4.517, 1.293, 24.203], [2.284, 7.027, 20.755], [9.471, 3.844, 15.426], [8.239, 0.931, 24.637], [1.891, 6.85, 18.723], [10.294, 9.329, 22.727], [8.363, 4.058, 24.851], [0.529, 5.971, 20.843], [1.344, 0.723, 21.73], [4.116, 2.674, 21.437], [2.52, 7.674, 23.934], [1.515, 9.605, 23.682], [2.38, 10.377, 20.249], [0.033, 5.832, 18.754], [4.093, 9.932, 14.388], [8.558, 1.513, 14.387], [6.706, 8.445, 16.374], [0.448, 2.784, 19.466], [2.461, 0.754, 12.089], [4.203, 6.257, 13.45], [3.659, 10.16, 17.082], [6.437, 9.354, 17.046], [9.883, 8.467, 16.573], [3.521, 5.889, 10.31], [5.383, 0.603, 13.895], [1.42, 3.393, 21.158], [8.684, 9.711, 18.579], [0.233, 5.726, 16.816], [10.302, 9.958, 17.569], [4.646, 5.682, 16.319], [2.532, 1.954, 14.911], [2.11, 1.699, 19.325], [6.81, 10.011, 20.014], [1.981, 6.899, 13.471], [1.548, 9.564, 13.819], [5.323, 10.437, 12.06], [4.253, 6.655, 16.85], [3.91, 6.968, 9.987], [3.101, 6.592, 13.441], [5.205, 1.114, 17.703]]}, "structure_after_r2SCAN": {"cell_angstrom": [10.5, 10.5, 31.0], "elements": "Si O O Si Si Si Si O O Si Si O Si O O O O O O Si O O Si O O O O Si O Si O Si O O O O O O Si O O O Si O Si O Si Si O Si O Si Si O O Si O O O O O O O Si O Si O O O O O O O O O O Hf O O O O O O Hf Hf O Hf Hf Hf Hf O Hf O O Hf Hf Hf O O O O O O Hf Hf O O O O O O O Hf O O Hf O O O O O Hf O Hf O O O O O O O Hf O Hf O Hf Hf O O O Hf O Hf Hf O O C Ta O O O O O C Ta O O O Ta C O O O O O O O O C Ta", "tags": "11100111110010101000110110011010100010101011100001110010100110110111010111121121121111111211121121112122112111212211122121112212122112112111221111111111111111111111111111", "positions_angstrom": [[9.696, 9.751, 11.073], [5.85, 2.768, 9.885], [3.335, 8.794, 11.982], [3.596, 3.694, 6.584], [5.059, 10.08, 8.404], [9.286, 2.952, 14.161], [0.031, 5.065, 15.572], [5.496, 1.156, 16.01], [0.27, 2.493, 13.73], [2.05, 9.72, 12.388], [6.963, 6.134, 8.171], [6.933, 4.547, 8.462], [8.531, 0.078, 13.695], [4.485, 0.013, 5.194], [8.558, 3.897, 13.072], [4.47, 0.942, 7.708], [4.212, 2.576, 18.137], [0.477, 1.61, 7.851], [4.698, 9.013, 7.256], [1.615, 8.083, 7.043], [10.175, 6.344, 14.641], [10.399, 5.93, 9.267], [4.222, 6.594, 6.537], [2.501, 3.363, 12.837], [8.271, 3.728, 10.529], [10.227, 4.294, 7.193], [6.672, 10.283, 8.57], [4.833, 9.17, 11.371], [9.433, 3.963, 19.256], [5.058, 1.201, 6.19], [10.455, 4.693, 11.445], [3.952, 9.093, 5.792], [9.926, -0.001, 9.662], [4.401, 7.62, 5.256], [2.312, 8.982, 5.834], [0.42, 6.954, 6.97], [4.344, 4.879, 10.444], [8.428, 6.353, 7.469], [4.388, 3.414, 9.676], [5.656, 6.439, 7.279], [8.967, 0.264, 12.133], [4.059, 3.789, 8.132], [3.349, 2.146, 12.161], [3.474, 2.428, 10.564], [7.286, 3.284, 9.366], [4.502, 2.638, 5.74], [7.608, 0.792, 7.672], [0.862, 3.185, 7.668], [8.03, 2.126, 8.543], [7.433, 7.448, 10.962], [0.696, 9.317, 11.572], [0.866, 4.952, 10.13], [9.959, 5.845, 7.709], [2.048, 3.235, 6.568], [8.684, 8.488, 10.934], [10.395, 0.1, 8.105], [6.988, 7.054, 9.468], [1.39, 3.783, 9.095], [3.802, 5.15, 5.936], [4.521, 9.648, 9.838], [4.682, 2.143, 13.12], [8.996, 0.065, 7.242], [1.462, 4.403, 15.081], [8.828, 4.682, 11.696], [0.916, 9.347, 7.844], [1.713, 3.048, 14.22], [7.023, 10.126, 14.071], [6.043, 8.059, 11.57], [6.688, 1.162, 6.355], [2.233, 5.639, 10.698], [2.917, 7.122, 7.452], [8.037, 6.106, 11.698], [3.647, 7.435, 22.502], [9.596, 2.163, 21.128], [6.61, 8.112, 22.104], [6.784, 0.136, 26.087], [7.307, 3.612, 19.909], [4.499, 0.237, 19.609], [8.714, 5.912, 24.447], [5.187, 4.779, 16.195], [1.261, 8.61, 21.452], [9.978, 3.872, 23.706], [10.012, 1.25, 18.812], [3.473, 3.349, 19.886], [0.245, 8.184, 15.017], [5.438, 4.294, 19.748], [8.32, 0.726, 20.141], [2.854, 8.283, 17.943], [0.22, 2.232, 22.84], [5.311, 5.712, 24.957], [9.154, 7.444, 22.243], [5.714, 2.057, 23.039], [1.978, 8.362, 16.203], [3.624, 9.303, 24.915], [5.185, 9.148, 20.96], [10.346, 5.849, 23.097], [7.65, 7.49, 23.741], [1.633, 4.065, 19.054], [7.042, 7.451, 15.966], [3.478, 8.454, 19.965], [6.696, 4.713, 25.931], [0.584, 0.322, 16.364], [0.416, 7.413, 24.211], [5.544, 9.754, 24.897], [5.652, 5.924, 21.24], [3.804, 10.226, 22.067], [7.458, 2.578, 23.997], [6.208, 5.904, 23.201], [9.053, 6.964, 19.306], [3.536, 5.148, 21.13], [2.036, 2.375, 23.832], [6.969, 2.213, 21.249], [2.788, 0.447, 23.659], [6.109, 7.783, 25.067], [7.479, 5.181, 21.035], [8.126, 8.204, 20.495], [9.162, 9.863, 21.369], [6.429, 0.168, 23.28], [4.67, 3.999, 23.934], [9.424, 9.392, 14.275], [3.557, 6.444, 25.459], [2.963, 3.932, 22.93], [5.941, 7.388, 19.93], [2.48, 0.019, 15.598], [8.592, 9.169, 24.358], [9.936, 0.704, 23.802], [1.366, 9.486, 18.794], [8.948, 2.299, 26.036], [6.891, 1.722, 18.652], [1.884, 5.538, 23.424], [4.504, 1.19, 24.483], [2.271, 6.95, 20.991], [9.41, 3.873, 15.493], [8.226, 0.828, 24.918], [1.865, 6.803, 18.942], [10.277, 9.229, 23.02], [8.35, 3.955, 25.132], [0.528, 5.903, 21.11], [1.358, 0.641, 22.015], [4.106, 2.587, 21.713], [2.507, 7.571, 24.215], [1.502, 9.502, 23.963], [2.376, 10.3, 20.528], [0.029, 5.75, 19.006], [4.114, 9.915, 14.525], [8.494, 1.567, 14.385], [6.778, 8.384, 16.594], [0.447, 2.707, 19.759], [2.47, 0.776, 12.223], [4.25, 6.218, 13.624], [3.644, 10.118, 17.283], [6.471, 9.294, 17.254], [9.881, 8.432, 16.809], [3.5, 5.905, 10.317], [5.394, 0.601, 14.045], [1.4, 3.31, 21.455], [8.719, 9.62, 18.861], [0.157, 5.584, 17.065], [10.313, 9.932, 17.814], [4.771, 5.738, 16.657], [2.505, 1.917, 15.066], [2.112, 1.631, 19.617], [6.827, 9.923, 20.303], [2.023, 6.864, 13.554], [1.597, 9.533, 13.957], [5.328, 10.448, 12.187], [4.358, 6.727, 17.143], [3.855, 6.997, 10.0], [3.142, 6.549, 13.578], [5.184, 1.057, 17.92]]}, "run_times": ["melt and quench of 2 cells with the learned potential PET-MAD, 64 runs (170 atoms): 2,721 to 7,234 s each on 4 vCPUs (AMD EPYC, Intel Xeon).", "r²SCAN relaxation, 125 runs (170 atoms): 143 to 1,451 s each on 16 vCPUs (AMD EPYC, Intel Xeon).", "HSE06 single point, 4 runs (170 atoms): 526 to 774 s each on 16 vCPUs (AMD EPYC, Intel Xeon)."]}